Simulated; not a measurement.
{"formula": "NaSrTiF6", "space_group": "P2_12_12_1", "property": "Bader charges", "method": {"name": "r²SCAN+U (U = 1.4 eV on Ti), with Bader's analysis of the density", "program": "our DFT code", "known_error": "In our tests on over 100 crystals, our DFT code's and VASP's mean charges of an element differed by 0.01 e in the median, and by about 0.3 e at most, in perchlorates, where our DFT code's match a calculation with all the electrons."}, "notes": ["A Bader charge is not an oxidation state: in a salt it's usually smaller, and in an alloy it also counts how the atoms share the space.", "Our own script averages the atoms' charges, and gives any maximum of the density on a bond between two like atoms of a non-metal or metalloid to those atoms.", "The remaining notes are on the crystal's structure and ground state.", "In our tests on five chlorides and bromides, the gap in r²SCAN with a U was up to 1.5 eV too narrow. We have tested no fluoride, whose gap may be several eV too narrow.", "r²SCAN+U can choose the wrong magnetic order, or give one to a crystal that really has none.", "A U can give moments to a compound with one d electron that really has none, as it does the metal SrVO₃, and VO₂, whose ions really pair."], "caution": "The crystal's structure or ground state is in some doubt; see the notes after the results.", "values": {"mean_charges_e": {"Na": 0.91, "Sr": 1.75, "Ti": 2.2, "F": -0.81}, "mean_basin_volumes_Å3": {"Na": 8.2, "Sr": 17.2, "Ti": 8.1, "F": 16.4}}, "structure": {"cell": {"a": 5.454, "b": 9.525, "c": 10.226}, "sites": [["Na", "4a", 0.0498, 0.1494, 0.0825], ["Sr", "4a", 0.008, 0.6898, 0.8251], ["Ti", "4a", 0.0333, 0.4948, 0.1278], ["F", "4a", 0.1456, 0.9991, 0.5347], ["F", "4a", 0.1682, 0.8281, 0.3231], ["F", "4a", 0.2029, 0.647, 0.5914], ["F", "4a", 0.221, 0.1179, 0.2912], ["F", "4a", 0.2032, 0.5089, 0.2943], ["F", "4a", 0.2132, 0.6627, 0.0509]], "relaxed_in": "r²SCAN+U (U = 1.4 eV on Ti)", "starting_structure": "a calculated one from the Materials Project"}, "ground_state": {"method": "r²SCAN+U", "program": "our DFT code", "energy_above_hull_meV_per_atom": 14, "magnetic_order": "ferromagnetic", "kind_of_order_is_decided_in_this_method": false}, "notes_on_the_results": {"notes": ["The remaining notes are on the crystal's structure and ground state.", "The magnetic order is undecided, since the lowest states are too close to rank with confidence."]}, "run_times": {"this_property": ["Our DFT code, r²SCAN+U single point with Bader charges (36 atoms, 72 k-points, spin-polarised): 2.5 min on 16 vCPUs (Intel Xeon)."]}}